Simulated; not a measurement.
{"formula": "Tl2NpBr2Cl4", "space_group": "C2/m", "property": "Bader charges", "method": {"name": "r²SCAN+U (U = 1 eV on Np), with Bader's analysis of the density", "program": "our DFT code", "known_error": "In our tests on over 100 crystals, our DFT code's and VASP's mean charges of an element differed by 0.01 e in the median, and by about 0.3 e at most, in perchlorates, where our DFT code's match a calculation with all the electrons."}, "notes": ["A Bader charge is not an oxidation state: in a salt it's usually smaller, and in an alloy it also counts how the atoms share the space.", "Our own script averages the atoms' charges, and gives any maximum of the density on a bond between two like atoms of a non-metal or metalloid to those atoms.", "The values leave out spin–orbit coupling.", "The remaining notes are on the crystal's structure and ground state.", "The ground state's moments on neptunium are the spins alone, without the orbital moments that spin–orbit coupling brings. The real moments on neptunium, and their order, may be quite different, or they may vanish.", "r²SCAN+U can choose the wrong magnetic order, or give one to a crystal that really has none."], "caution": "The crystal's structure or ground state is in some doubt; see the notes after the results.", "structure": {"cell": {"a": 13.158, "b": 7.262, "c": 7.632, "beta": 125.65}, "sites": [["Tl", "4i", 0.2411, 0, 0.7691], ["Np", "2a", 0, 0, 0], ["Br", "4i", 0.252, 0, 0.3397], ["Cl", "8j", 0.0468, 0.2498, 0.8101]], "relaxed_in": "r²SCAN+U (U = 1 eV on Np)", "starting_structure": "a calculated one from the Alexandria database"}, "values": {"mean_charges_e": {"Tl": 0.78, "Np": 2.28, "Br": -0.61, "Cl": -0.66}, "mean_basin_volumes_Å3": {"Tl": 33.8, "Np": 18.5, "Br": 38.5, "Cl": 32.9}}, "ground_state": {"method": "r²SCAN+U", "program": "our DFT code", "energy_above_hull_meV_per_atom": 8, "magnetic_order": "ferromagnetic", "kind_of_order_is_decided_in_this_method": false}, "notes_on_the_results": {"notes": ["The remaining notes are on the crystal's structure and ground state.", "The magnetic order is undecided, since the lowest states are too close to rank with confidence. The spins lie 7.3 Å or more apart and hardly couple, so they would be paramagnetic at all but the lowest temperatures.", "The gap depends on the order: in r²SCAN+U and on the same k-points, another state, with opposed spins and no net moment, has a gap that is 0.12 eV wider."]}, "run_times": {"this_property": ["Our DFT code, r²SCAN+U single point with Bader charges (9 atoms, 128 k-points, spin-polarised): 33 s on 16 vCPUs (Intel Xeon)."]}}